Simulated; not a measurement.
{"formula": "Zn4MnS5", "space_group": "P3m1", "property": "infrared spectrum", "method": {"name": "r²SCAN, from the harmonic vibrations at Γ and the Born charges, with those charges from Berry phases, and with the electronic permittivity in HSE06", "program": "dft", "known_error": "In our tests of r²SCAN on 200 measured infrared and Raman lines of 41 crystals, half of the frequencies were within 1.6% and nine in ten within 7%, soft ones worst, but no intensity was compared with a measurement; none of those tests was on a magnet."}, "notes": ["In our tests HSE06's electronic permittivity was 5% below the measured one in MnO, and 7 to 25% below PBEsol+U's in four oxides.", "By symmetry, the optical modes are 19A1 + 19E, seen in both Raman and infrared spectra.", "Only a few kinds of bond are examined in naming a mode's motion, so it may also stretch others.", "The magnetic order has less symmetry than the atoms, and the modes are averaged over its domains, so any splitting that it causes is left out.", "The lines are at their harmonic, transverse frequencies. Stability away from Γ wasn't calculated. Intensities are areas, averaged over directions and for a mole of the formula as it's written. A relative one has the largest as 100. Brackets give the direction of the field that is absorbed. Only the main shares of the kinetic energy are given.", "The remaining notes are on the crystal's structure and ground state.", "A non-collinear magnetic order, of which none was calculated, may be lower.", "r²SCAN can choose the wrong magnetic order, or give one to a crystal that really has none."], "caution": "Some of these results are doubtful; see the notes after them.", "structure": {"cell": {"a": 3.822, "c": 31.553}, "sites": [["Zn", "1a", 0, 0, 0], ["Zn", "1a", 0, 0, 0.1974], ["Zn", "1a", 0, 0, 0.3948], ["Zn", "1a", 0, 0, 0.5922], ["Zn", "1a", 0, 0, 0.7961], ["Zn", "1b", "1/3", "2/3", 0.0987], ["Zn", "1b", "1/3", "2/3", 0.2961], ["Zn", "1b", "1/3", "2/3", 0.4936], ["Mn", "1b", "1/3", "2/3", 0.6946], ["Mn", "1b", "1/3", "2/3", 0.8984], ["S", "1a", 0, 0, 0.0741], ["S", "1a", 0, 0, 0.2715], ["S", "1a", 0, 0, 0.469], ["S", "1a", 0, 0, 0.6663], ["S", "1a", 0, 0, 0.8702], ["S", "1b", "1/3", "2/3", 0.1728], ["S", "1b", "1/3", "2/3", 0.3702], ["S", "1b", "1/3", "2/3", 0.5677], ["S", "1b", "1/3", "2/3", 0.7711], ["S", "1b", "1/3", "2/3", 0.975]], "relaxed_in": "r²SCAN", "starting_structure": "a calculated one from the Materials Project"}, "values": {"infrared_active_lines": 38, "strongest_line_cm-1": 274, "its_intensity_km_per_mol": 922, "total_intensity_km_per_mol": 2637, "highest_polar_longitudinal_frequency_cm-1": 349, "lines": [{"frequency_cm-1": 25, "symmetry": "E (⊥ c)", "relative_intensity": 0, "raman_active": true, "kinetic_energy": "Zn 58%, S 33%"}, {"frequency_cm-1": 26, "symmetry": "E (⊥ c)", "relative_intensity": 0, "raman_active": true, "kinetic_energy": "Zn 50%, S 33%, Mn 17%"}, {"frequency_cm-1": 45, "symmetry": "E (⊥ c)", "relative_intensity": 0, "raman_active": true, "kinetic_energy": "Zn 63%, S 31%"}, {"frequency_cm-1": 49, "symmetry": "E (⊥ c)", "relative_intensity": 0, "raman_active": true, "kinetic_energy": "Zn 47%, S 31%, Mn 22%"}, {"frequency_cm-1": 60, "symmetry": "E (⊥ c)", "relative_intensity": 0, "raman_active": true, "kinetic_energy": "Zn 52%, S 29%, Mn 18%"}, {"frequency_cm-1": 62, "symmetry": "E (⊥ c)", "relative_intensity": 0, "raman_active": true, "kinetic_energy": "Zn 47%, S 29%, Mn 24%"}, {"frequency_cm-1": 62, "symmetry": "A1 (∥ c)", "relative_intensity": 0, "raman_active": true, "kinetic_energy": "Zn 61%, S 32%"}, {"frequency_cm-1": 63, "symmetry": "A1 (∥ c)", "relative_intensity": 0, "raman_active": true, "kinetic_energy": "Zn 52%, S 32%, Mn 16%"}, {"frequency_cm-1": 66, "symmetry": "E (⊥ c)", "relative_intensity": 0, "raman_active": true, "kinetic_energy": "Zn 52%, S 28%, Mn 20%"}, {"frequency_cm-1": 69, "symmetry": "E (⊥ c)", "relative_intensity": 0, "raman_active": true, "kinetic_energy": "Zn 71%, S 26%"}, {"frequency_cm-1": 71, "symmetry": "E (⊥ c)", "relative_intensity": 0, "raman_active": true, "kinetic_energy": "Zn 75%, S 25%"}, {"frequency_cm-1": 115, "symmetry": "A1 (∥ c)", "relative_intensity": 0, "raman_active": true, "kinetic_energy": "Zn 72%, S 26%"}, {"frequency_cm-1": 121, "symmetry": "A1 (∥ c)", "relative_intensity": 0, "raman_active": true, "kinetic_energy": "Zn 54%, S 26%, Mn 19%"}, {"frequency_cm-1": 158, "symmetry": "A1 (∥ c)", "relative_intensity": 0, "raman_active": true, "kinetic_energy": "Zn 80%, S 17%"}, {"frequency_cm-1": 165, "symmetry": "A1 (∥ c)", "relative_intensity": 0, "raman_active": true, "kinetic_energy": "Zn 56%, Mn 27%, S 17%"}, {"frequency_cm-1": 188, "symmetry": "A1 (∥ c)", "relative_intensity": 0, "raman_active": true, "kinetic_energy": "Zn 72%, Mn 20%"}, {"frequency_cm-1": 188, "symmetry": "A1 (∥ c)", "relative_intensity": 0, "raman_active": true, "kinetic_energy": "Zn 86%"}, {"frequency_cm-1": 199, "symmetry": "A1 (∥ c)", "relative_intensity": 0, "raman_active": true, "kinetic_energy": "Zn 61%, Mn 33%"}, {"frequency_cm-1": 267, "symmetry": "E (⊥ c)", "relative_intensity": 18, "raman_active": true, "kinetic_energy": "S 70%, Zn 30%", "motion": "stretches Zn–S"}, {"frequency_cm-1": 267, "symmetry": "E (⊥ c)", "relative_intensity": 29, "raman_active": true, "kinetic_energy": "S 70%, Zn 29%", "motion": "stretches Zn–S"}, {"frequency_cm-1": 273, "symmetry": "E (⊥ c)", "relative_intensity": 93, "raman_active": true, "kinetic_energy": "S 68%, Zn 32%", "motion": "stretches Zn–S"}, {"frequency_cm-1": 273, "symmetry": "E (⊥ c)", "relative_intensity": 0, "raman_active": true, "kinetic_energy": "S 69%, Zn 31%", "motion": "stretches Zn–S"}, {"frequency_cm-1": 274, "symmetry": "A1 (∥ c)", "relative_intensity": 100, "raman_active": true, "kinetic_energy": "S 66%, Zn 25%", "motion": "stretches Zn–S"}, {"frequency_cm-1": 275, "symmetry": "E (⊥ c)", "relative_intensity": 11, "raman_active": true, "kinetic_energy": "S 71%, Zn 29%", "motion": "stretches Zn–S"}, {"frequency_cm-1": 276, "symmetry": "E (⊥ c)", "relative_intensity": 0, "raman_active": true, "kinetic_energy": "S 73%, Zn 27%", "motion": "stretches Zn–S"}, {"frequency_cm-1": 278, "symmetry": "E (⊥ c)", "relative_intensity": 2, "raman_active": true, "kinetic_energy": "S 74%, Zn 26%", "motion": "stretches Zn–S"}, {"frequency_cm-1": 279, "symmetry": "E (⊥ c)", "relative_intensity": 0, "raman_active": true, "kinetic_energy": "S 75%, Zn 25%", "motion": "stretches Zn–S"}, {"frequency_cm-1": 300, "symmetry": "E (⊥ c)", "relative_intensity": 3, "raman_active": true, "kinetic_energy": "S 66%, Mn 34%", "motion": "stretches Mn–S"}, {"frequency_cm-1": 300, "symmetry": "E (⊥ c)", "relative_intensity": 27, "raman_active": true, "kinetic_energy": "S 66%, Mn 34%", "motion": "stretches Mn–S"}, {"frequency_cm-1": 321, "symmetry": "A1 (∥ c)", "relative_intensity": 0, "raman_active": true, "kinetic_energy": "S 91%"}, {"frequency_cm-1": 322, "symmetry": "A1 (∥ c)", "relative_intensity": 0, "raman_active": true, "kinetic_energy": "S 81%, Zn 18%", "motion": "stretches Zn–S"}, {"frequency_cm-1": 337, "symmetry": "A1 (∥ c)", "relative_intensity": 0, "raman_active": true, "kinetic_energy": "S 88%", "motion": "stretches Zn–S"}, {"frequency_cm-1": 338, "symmetry": "A1 (∥ c)", "relative_intensity": 0, "raman_active": true, "kinetic_energy": "S 87%", "motion": "stretches Zn–S"}, {"frequency_cm-1": 338, "symmetry": "A1 (∥ c)", "relative_intensity": 0, "raman_active": true, "kinetic_energy": "S 93%", "motion": "stretches Zn–S"}, {"frequency_cm-1": 339, "symmetry": "A1 (∥ c)", "relative_intensity": 0, "raman_active": true, "kinetic_energy": "S 77%, Zn 22%", "motion": "stretches Zn–S"}, {"frequency_cm-1": 340, "symmetry": "A1 (∥ c)", "relative_intensity": 0, "raman_active": true, "kinetic_energy": "S 72%, Zn 28%", "motion": "stretches Zn–S"}, {"frequency_cm-1": 343, "symmetry": "A1 (∥ c)", "relative_intensity": 0, "raman_active": true, "kinetic_energy": "S 69%, Mn 16%, Zn 16%", "motion": "stretches Zn–S and Mn–S"}, {"frequency_cm-1": 345, "symmetry": "A1 (∥ c)", "relative_intensity": 0, "raman_active": true, "kinetic_energy": "S 71%, Mn 24%", "motion": "stretches Mn–S"}]}, "ground_state": {"method": "r²SCAN", "program": "dft", "energy_above_hull_meV_per_atom": 9, "magnetic_order": "antiferromagnetic"}, "notes_on_the_results": {"notes": ["The second strongest line, at 273 cm⁻¹, is 93% as strong as the strongest, so a small error could make them change places.", "The Born charges, as means over directions and each element's atoms, are 1.99 for Zn, 1.82 for Mn and −1.96 for S.", "The remaining notes are on the crystal's structure and ground state.", "In its magnetic order, a distortion strains the crystal by up to 0.2% and shifts atoms by up to 0.02 Å, which is averaged out in the structure that is given.", "Without a U, the gap in r²SCAN of a compound with moments on an open d shell can be several times too narrow."]}, "run_times": {"this_property": ["r²SCAN finite-difference Γ-point phonons with their ground state (40 atoms, 24 k-points, spin-polarised): 33 min on 16 vCPUs (AMD EPYC).", "r²SCAN single point with Berry-phase polarisation, 81 runs (40 atoms, 80 k-points, spin-polarised): 48 s to 2.8 min each on 16 vCPUs, summing to 2.2 h.", "HSE06 single point (40 atoms, 15 k-points, spin-polarised): 1.9 min on 16 vCPUs (AMD EPYC).", "HSE06 DFPT permittivity and Born charges with their ground state (40 atoms, 15 k-points, further k-points of its own for the field's response, spin-polarised): 80 min on 32 vCPUs (AMD EPYC).", "Together these used 87 vCPU-hours."]}}